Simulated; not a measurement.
{"material": "amorphous Hf₀.₉Ca₀.₁O₁.₉ on InAlAs₂", "family": "amorphous insulators on silicon, germanium and other cubic channels", "design": {"channel": "InAlAs2", "host": "Hf", "guest": "Ca", "share": 0.1, "nitrogen": 0}, "what": "one periodic stack of amorphous Hf₀.₉Ca₀.₁O₁.₉ and InAlAs₂(001), with two interfaces", "formula": "Al24Ca5Hf43In24As40O103", "method": "A stack is periodic, with two abrupt interfaces on InAlAs₂(001), and has no native oxide, interlayer, hydrogen or fixed charge. Both of the channel's faces end in Al and In. The insulator has just enough extra anions to take the electrons of the faces' cut bonds. The channel is an unstrained, ordered cell of eight atoms, and not a random alloy. The insulator was melted and quenched between the faces by the learned potential PET-MAD, with every mass set to 25 u, under restraints that keep the channel whole, its back bonds free of anions, the anions apart and the film unpolarised. Then r²SCAN relaxed it for up to about eight steps at one k-point, with the channel's inner planes held, and lined up the two sides by the potentials at their atoms. The insulator's edges are medians over 6 cells of the glass alone, which PET-MAD quenched and r²SCAN relaxed. They are from PBE0 with 1/ε∞ of exact exchange, in one snapshot of PET-MAD's zero-point and 300 K vibrations. The channel's edges are HSE06's at r²SCAN's lattice, with the valence edge raised as spin–orbit coupling raises r²SCAN's. The code is our DFT code, but for the channel's lattice and spin–orbit shift and the glass's ε∞, which are VASP's.", "check_against_measurements": {"summary": "This method failed its check, against internal photoemission from one group on 12 channels and photoemission from seven groups on silicon. Between channels, a change in the insulator's conduction edge over the channel's valence edge was 0.68 eV off (root mean square), where 0.5 was allowed and predicting no change gives 0.70. A change of insulator was 0.69 eV off for electrons, against 0.64, and 0.87 for holes, against 0.92. Without silica, both were about twice as far off as predicting no change. Against internal photoemission, the conduction edges of insulators other than silica lay 0.5 eV too low on silicon, on average, and 0.5 eV too high on germanium. Barriers for holes were 0.7 eV too high on average, and Al₂O₃'s and HfO₂'s on silicon 0.9 to 2.3 eV too high. Nine of the alloy channels weren't compared, SiGe among them. The channel's gap, which the barrier for electrons subtracts, is unchecked, as are the density, the permittivity and the bonds.", "properties": {}}, "caveats": ["The potential feels no long-range field, and it sets where the ions near the interface end up, and so the interface's dipole. Melting eight pairs again in r²SCAN moved their mean barriers by up to 0.7 eV, and the standard errors leave that out.", "A stack has a gap if r²SCAN gives it over 0.3 eV at its one k-point. The others are averaged in, and the mean is unsound if they are the majority.", "By our own rule, a cell is partly crystallised if its cations' strongest Bragg peak is over half a perfect crystal's. Glassy ones have 0.15 to 0.4 of it, and some lie between.", "The hybrid's gaps of these glasses can miss those of real films by about 2 eV either way. Silica's is 9.9 eV against a measured 8.9 (Afanas'ev and Stesmans, 2000)."], "this_stack": {"electron_barrier_ev": 1.599, "hole_barrier_ev": 3.275, "r2scan_gap_at_one_k_point_ev": 1.829}, "mean_of_all_stacks": {"electron_barrier_ev": 2.004, "hole_barrier_ev": 2.871, "percent_with_a_gap": 100.0}, "partly_crystallised": false, "strongest_bragg_peak_of_the_cations": 0.199, "mean_atom_of_the_channel_faces": {"bonds_to_insulator_anions": 2.25, "bonds_to_insulator_cations": 0.25, "bonds_along_the_face": 0.0, "share_with_under_four_bonds": 0.0}, "largest_force_left_ev_angstrom": 0.358, "quench_ps": 13.8, "structure_from_learned_potential": {"lattice_angstrom": [[11.771, 0.0, 0.0], [0.0, 11.771, 0.0], [0.0, 0.0, 31.583]], "sites_fractional": [["Al", 0.9908, 0.9981, 0.4735], ["In", 0.2553, 0.2496, 0.4536], ["Al", 0.0052, 0.4662, 0.494], ["In", 0.2672, 0.7774, 0.464], ["Al", 0.4813, 0.989, 0.4579], ["In", 0.7707, 0.2611, 0.4533], ["Al", 0.466, 0.445, 0.4734], ["In", 0.7774, 0.7719, 0.4661], ["As", 0.1016, 0.3797, 0.4221], ["As", 0.3857, 0.1203, 0.41], ["As", 0.1069, 0.8786, 0.4214], ["As", 0.3884, 0.6173, 0.4261], ["As", 0.6057, 0.3733, 0.4192], ["As", 0.8932, 0.1159, 0.4136], ["As", 0.6124, 0.8639, 0.4204], ["As", 0.8982, 0.6205, 0.4257], ["Al", 0.0009, 0.2518, 0.3721], ["In", 0.2401, 0.9925, 0.3707], ["Al", 0.9964, 0.7465, 0.3744], ["In", 0.2465, 0.5006, 0.3757], ["Al", 0.5031, 0.2514, 0.3697], ["In", 0.7448, 0.9965, 0.3726], ["Al", 0.4965, 0.74, 0.3743], ["In", 0.7537, 0.5097, 0.3757], ["As", 0.1142, 0.125, 0.3261], ["As", 0.3858, 0.375, 0.3261], ["As", 0.1142, 0.625, 0.3261], ["As", 0.3858, 0.875, 0.3261], ["As", 0.6142, 0.125, 0.3261], ["As", 0.8858, 0.375, 0.3261], ["As", 0.6142, 0.625, 0.3261], ["As", 0.8858, 0.875, 0.3261], ["Al", 0.0, 0.0, 0.2795], ["In", 0.25, 0.25, 0.2795], ["Al", 0.0, 0.5, 0.2795], ["In", 0.25, 0.75, 0.2795], ["Al", 0.5, 0.0, 0.2795], ["In", 0.75, 0.25, 0.2795], ["Al", 0.5, 0.5, 0.2795], ["In", 0.75, 0.75, 0.2795], ["As", 0.1142, 0.375, 0.2329], ["As", 0.3858, 0.125, 0.2329], ["As", 0.1142, 0.875, 0.2329], ["As", 0.3858, 0.625, 0.2329], ["As", 0.6142, 0.375, 0.2329], ["As", 0.8858, 0.125, 0.2329], ["As", 0.6142, 0.875, 0.2329], ["As", 0.8858, 0.625, 0.2329], ["Al", 0.0, 0.25, 0.1863], ["In", 0.25, 0.0, 0.1863], ["Al", 0.0, 0.75, 0.1863], ["In", 0.25, 0.5, 0.1863], ["Al", 0.5, 0.25, 0.1863], ["In", 0.75, 0.0, 0.1863], ["Al", 0.5, 0.75, 0.1863], ["In", 0.75, 0.5, 0.1863], ["As", 0.1142, 0.125, 0.1398], ["As", 0.3858, 0.375, 0.1398], ["As", 0.1142, 0.625, 0.1398], ["As", 0.3858, 0.875, 0.1398], ["As", 0.6142, 0.125, 0.1398], ["As", 0.8858, 0.375, 0.1398], ["As", 0.6142, 0.625, 0.1398], ["As", 0.8858, 0.875, 0.1398], ["Al", 0.9984, 0.0054, 0.0922], ["In", 0.2406, 0.2593, 0.0908], ["Al", 0.9997, 0.5089, 0.0918], ["In", 0.2511, 0.7491, 0.0925], ["Al", 0.5048, 0.0008, 0.0934], ["In", 0.7501, 0.2464, 0.0906], ["Al", 0.4992, 0.5, 0.0938], ["In", 0.753, 0.7517, 0.0904], ["As", 0.1079, 0.3927, 0.0418], ["As", 0.3991, 0.1407, 0.0498], ["As", 0.1287, 0.8926, 0.0476], ["As", 0.3839, 0.6194, 0.0468], ["As", 0.6148, 0.3817, 0.0469], ["As", 0.8911, 0.1273, 0.0395], ["As", 0.6183, 0.8826, 0.045], ["As", 0.9042, 0.643, 0.0421], ["Al", 0.9564, 0.304, 0.9962], ["In", 0.2903, 0.9999, 0.0046], ["Al", 0.041, 0.7671, 0.9955], ["In", 0.2695, 0.4942, 0.9929], ["Al", 0.4883, 0.2748, 0.9996], ["In", 0.7709, 0.9778, 0.992], ["Al", 0.5007, 0.7434, 0.0022], ["In", 0.7567, 0.511, 0.0051], ["O", 0.0794, 0.4426, 0.6734], ["O", 0.5496, 0.6518, 0.8763], ["O", 0.5414, 0.2302, 0.95], ["O", 0.2373, 0.7008, 0.7753], ["O", 0.4848, 0.0761, 0.6516], ["Hf", 0.2688, 0.0879, 0.8684], ["Hf", 0.2884, 0.7914, 0.8334], ["O", 0.3389, 0.5252, 0.6764], ["O", 0.0078, 0.4202, 0.7672], ["Hf", 0.8989, 0.5578, 0.8878], ["O", 0.2491, 0.1721, 0.5219], ["O", 0.9731, 0.7049, 0.9067], ["O", 0.7699, 0.7614, 0.5333], ["Hf", 0.6497, 0.681, 0.9315], ["O", 0.3658, 0.3796, 0.8578], ["O", 0.3637, 0.93, 0.487], ["Hf", 0.5586, 0.0435, 0.8609], ["O", 0.7492, 0.7425, 0.8767], ["Hf", 0.1136, 0.5782, 0.7999], ["O", 0.9497, 0.7884, 0.5829], ["O", 0.087, 0.9348, 0.7217], ["O", 0.8443, 0.0194, 0.928], ["O", 0.832, 0.6707, 0.7047], ["O", 0.5136, 0.4297, 0.9101], ["O", 0.1244, 0.4085, 0.8383], ["O", 0.862, 0.8585, 0.7601], ["O", 0.7174, 0.5211, 0.5836], ["Hf", 0.9498, 0.0122, 0.7435], ["Hf", 0.4798, 0.9495, 0.6909], ["Hf", 0.8524, 0.6709, 0.7675], ["Hf", 0.2224, 0.8343, 0.7313], ["O", 0.0518, 0.9379, 0.5247], ["Hf", 0.9025, 0.231, 0.5382], ["O", 0.7524, 0.1767, 0.5162], ["O", 0.5329, 0.0773, 0.4975], ["Hf", 0.259, 0.3472, 0.813], ["Hf", 0.8661, 0.8443, 0.9144], ["O", 0.0453, 0.2624, 0.9553], ["O", 0.3905, 0.7439, 0.7188], ["O", 0.0108, 0.1581, 0.7218], ["O", 0.9406, 0.5685, 0.5267], ["O", 0.3248, 0.967, 0.7156], ["O", 0.8641, 0.3491, 0.5807], ["O", 0.7578, 0.544, 0.9249], ["O", 0.3558, 0.3571, 0.4925], ["Hf", 0.3916, 0.615, 0.7672], ["O", 0.2071, 0.7079, 0.52], ["O", 0.4766, 0.5255, 0.8136], ["O", 0.9343, 0.0763, 0.5715], ["Hf", 0.9936, 0.325, 0.7142], ["O", 0.8935, 0.9206, 0.8569], ["O", 0.7679, 0.5181, 0.7702], ["O", 0.0236, 0.6592, 0.755], ["Hf", 0.3747, 0.0395, 0.5392], ["O", 0.4679, 0.8333, 0.6395], ["O", 0.1917, 0.7414, 0.6802], ["O", 0.1862, 0.2854, 0.7091], ["O", 0.9902, 0.0408, 0.8022], ["O", 0.2908, 0.5388, 0.9271], ["Hf", 0.6149, 0.4534, 0.7879], ["O", 0.5609, 0.9012, 0.8945], ["O", 0.7848, 0.0558, 0.7327], ["O", 0.1069, 0.7372, 0.8418], ["Hf", 0.8631, 0.3834, 0.8053], ["Hf", 0.5862, 0.8279, 0.5909], ["O", 0.5246, 0.6995, 0.5613], ["O", 0.6205, 0.9453, 0.8129], ["Ca", 0.6999, 0.3488, 0.9105], ["O", 0.7214, 0.7421, 0.6207], ["Hf", 0.1057, 0.0902, 0.5509], ["Hf", 0.8617, 0.0994, 0.8567], ["O", 0.2591, 0.6873, 0.6041], ["O", 0.4864, 0.7297, 0.9455], ["Hf", 0.0058, 0.4093, 0.6141], ["Hf", 0.0635, 0.3251, 0.8965], ["Hf", 0.6265, 0.1022, 0.5519], ["O", 0.9524, 0.5665, 0.6163], ["O", 0.6596, 0.2207, 0.5975], ["O", 0.8932, 0.3415, 0.6582], ["O", 0.9079, 0.3497, 0.4918], ["O", 0.1787, 0.445, 0.6025], ["Hf", 0.7323, 0.3704, 0.6255], ["Hf", 0.3563, 0.6937, 0.6573], ["Hf", 0.2541, 0.3776, 0.6633], ["Hf", 0.6931, 0.9132, 0.7534], ["O", 0.1301, 0.985, 0.8783], ["O", 0.2274, 0.2401, 0.8969], ["Ca", 0.1422, 0.8236, 0.5729], ["Hf", 0.682, 0.6743, 0.6744], ["O", 0.528, 0.5411, 0.7352], ["Hf", 0.547, 0.5338, 0.5683], ["Hf", 0.2576, 0.3312, 0.553], ["O", 0.691, 0.4978, 0.6703], ["Hf", 0.5179, 0.4604, 0.6784], ["O", 0.9914, 0.1727, 0.883], ["O", 0.237, 0.9937, 0.5732], ["O", 0.5431, 0.4038, 0.6145], ["O", 0.5629, 0.4876, 0.5106], ["O", 0.2805, 0.7772, 0.8993], ["Hf", 0.4883, 0.2301, 0.6275], ["O", 0.3994, 0.8679, 0.9893], ["Hf", 0.8495, 0.6401, 0.5705], ["O", 0.8605, 0.9284, 0.4872], ["Hf", 0.6098, 0.7776, 0.839], ["O", 0.6943, 0.1301, 0.8722], ["Hf", 0.1568, 0.6474, 0.9093], ["O", 0.2494, 0.1755, 0.8097], ["O", 0.2625, 0.4851, 0.7732], ["O", 0.5195, 0.6183, 0.6486], ["O", 0.0218, 0.1373, 0.4969], ["Hf", 0.6887, 0.2089, 0.7288], ["O", 0.8247, 0.3052, 0.7399], ["O", 0.4357, 0.1562, 0.8745], ["O", 0.6376, 0.2797, 0.6748], ["O", 0.3124, 0.2778, 0.6113], ["O", 0.201, 0.9076, 0.7966], ["O", 0.6264, 0.8283, 0.7041], ["O", 0.1409, 0.6826, 0.9698], ["O", 0.4432, 0.7489, 0.8085], ["O", 0.3665, 0.4865, 0.5592], ["Hf", 0.229, 0.5781, 0.5582], ["Ca", 0.032, 0.0646, 0.9432], ["Hf", 0.8725, 0.9123, 0.5515], ["O", 0.9777, 0.8717, 0.964], ["O", 0.268, 0.6069, 0.8481], ["O", 0.364, 0.3397, 0.9766], ["O", 0.9072, 0.3854, 0.8719], ["O", 0.4627, 0.1733, 0.566], ["O", 0.5016, 0.9578, 0.5659], ["Ca", 0.0236, 0.6381, 0.6808], ["O", 0.8455, 0.218, 0.8142], ["O", 0.4167, 0.3198, 0.6796], ["Hf", 0.4082, 0.2953, 0.9158], ["O", 0.3718, 0.9455, 0.8563], ["O", 0.6242, 0.6359, 0.9924], ["Hf", 0.4009, 0.8741, 0.9246], ["O", 0.7394, 0.8154, 0.9547], ["O", 0.1417, 0.4502, 0.5222], ["Hf", 0.4155, 0.5412, 0.8779], ["O", 0.9302, 0.5785, 0.8245], ["O", 0.5885, 0.2997, 0.7654], ["O", 0.5762, 0.0375, 0.7327], ["O", 0.0793, 0.2605, 0.5706], ["Ca", 0.2038, 0.1139, 0.7392], ["O", 0.3051, 0.0207, 0.9352], ["O", 0.7142, 0.9617, 0.5732], ["O", 0.0544, 0.5027, 0.9109], ["O", 0.691, 0.7422, 0.7859], ["O", 0.7061, 0.4096, 0.8375], ["Hf", 0.054, 0.9046, 0.8334], ["O", 0.8357, 0.368, 0.9758]]}, "structure_after_r2scan": {"lattice_angstrom": [[11.771, 0.0, 0.0], [0.0, 11.771, 0.0], [0.0, 0.0, 31.583]], "sites_fractional": [["Al", 0.9888, 0.9861, 0.476], ["In", 0.2571, 0.2515, 0.4581], ["Al", 0.0126, 0.441, 0.4966], ["In", 0.2655, 0.7675, 0.4649], ["Al", 0.4763, 0.9858, 0.4586], ["In", 0.7669, 0.2518, 0.4548], ["Al", 0.4748, 0.4427, 0.4738], ["In", 0.7755, 0.7642, 0.4667], ["As", 0.1015, 0.3751, 0.4236], ["As", 0.3817, 0.1206, 0.412], ["As", 0.1071, 0.8733, 0.4231], ["As", 0.3916, 0.6142, 0.4266], ["As", 0.6093, 0.3695, 0.419], ["As", 0.8938, 0.1108, 0.4155], ["As", 0.6112, 0.8621, 0.4219], ["As", 0.8985, 0.6181, 0.4256], ["Al", 0.9987, 0.2485, 0.3726], ["In", 0.2385, 0.9912, 0.3718], ["Al", 0.9946, 0.7456, 0.3746], ["In", 0.2462, 0.4995, 0.3767], ["Al", 0.5007, 0.2482, 0.3702], ["In", 0.7441, 0.9948, 0.3732], ["Al", 0.4966, 0.7399, 0.3744], ["In", 0.7547, 0.5091, 0.3755], ["As", 0.1142, 0.125, 0.3261], ["As", 0.3858, 0.375, 0.3261], ["As", 0.1142, 0.625, 0.3261], ["As", 0.3858, 0.875, 0.3261], ["As", 0.6142, 0.125, 0.3261], ["As", 0.8858, 0.375, 0.3261], ["As", 0.6142, 0.625, 0.3261], ["As", 0.8858, 0.875, 0.3261], ["Al", 0.0, 0.0, 0.2795], ["In", 0.25, 0.25, 0.2795], ["Al", 0.0, 0.5, 0.2795], ["In", 0.25, 0.75, 0.2795], ["Al", 0.5, 0.0, 0.2795], ["In", 0.75, 0.25, 0.2795], ["Al", 0.5, 0.5, 0.2795], ["In", 0.75, 0.75, 0.2795], ["As", 0.1142, 0.375, 0.2329], ["As", 0.3858, 0.125, 0.2329], ["As", 0.1142, 0.875, 0.2329], ["As", 0.3858, 0.625, 0.2329], ["As", 0.6142, 0.375, 0.2329], ["As", 0.8858, 0.125, 0.2329], ["As", 0.6142, 0.875, 0.2329], ["As", 0.8858, 0.625, 0.2329], ["Al", 0.0, 0.25, 0.1863], ["In", 0.25, 0.0, 0.1863], ["Al", 0.0, 0.75, 0.1863], ["In", 0.25, 0.5, 0.1863], ["Al", 0.5, 0.25, 0.1863], ["In", 0.75, 0.0, 0.1863], ["Al", 0.5, 0.75, 0.1863], ["In", 0.75, 0.5, 0.1863], ["As", 0.1142, 0.125, 0.1398], ["As", 0.3858, 0.375, 0.1398], ["As", 0.1142, 0.625, 0.1398], ["As", 0.3858, 0.875, 0.1398], ["As", 0.6142, 0.125, 0.1398], ["As", 0.8858, 0.375, 0.1398], ["As", 0.6142, 0.625, 0.1398], ["As", 0.8858, 0.875, 0.1398], ["Al", 0.9992, 0.0031, 0.0925], ["In", 0.2408, 0.2575, 0.0915], ["Al", 0.0014, 0.5054, 0.0917], ["In", 0.2529, 0.7461, 0.0934], ["Al", 0.5057, 0.9991, 0.0936], ["In", 0.7516, 0.2435, 0.091], ["Al", 0.5006, 0.4977, 0.0938], ["In", 0.7538, 0.7499, 0.0907], ["As", 0.105, 0.3833, 0.0418], ["As", 0.3962, 0.136, 0.0506], ["As", 0.1253, 0.8845, 0.0484], ["As", 0.3803, 0.6124, 0.0474], ["As", 0.6132, 0.3756, 0.047], ["As", 0.8888, 0.1195, 0.0398], ["As", 0.615, 0.8756, 0.045], ["As", 0.902, 0.637, 0.0423], ["Al", 0.954, 0.2918, 0.9957], ["In", 0.2877, 0.99, 0.0075], ["Al", 0.0422, 0.7544, 0.9968], ["In", 0.2636, 0.4866, 0.9941], ["Al", 0.4825, 0.2695, 0.0003], ["In", 0.7702, 0.9658, 0.9936], ["Al", 0.4984, 0.7335, 0.0031], ["In", 0.7562, 0.5023, 0.0051], ["O", 0.0872, 0.3661, 0.6768], ["O", 0.5453, 0.6373, 0.8774], ["O", 0.5346, 0.2253, 0.951], ["O", 0.2375, 0.6929, 0.7756], ["O", 0.4975, 0.0554, 0.6561], ["Hf", 0.2643, 0.0755, 0.8719], ["Hf", 0.2827, 0.7856, 0.8338], ["O", 0.341, 0.5018, 0.6816], ["O", 0.9858, 0.3734, 0.7689], ["Hf", 0.8988, 0.5391, 0.8884], ["O", 0.2476, 0.1622, 0.526], ["O", 0.9727, 0.687, 0.9074], ["O", 0.783, 0.739, 0.5344], ["Hf", 0.6471, 0.6721, 0.9322], ["O", 0.3587, 0.3638, 0.8534], ["O", 0.3611, 0.9211, 0.4876], ["Hf", 0.5511, 0.0277, 0.8636], ["O", 0.7452, 0.7371, 0.8778], ["Hf", 0.1167, 0.5714, 0.8031], ["O", 0.952, 0.7682, 0.5873], ["O", 0.0677, 0.8836, 0.7139], ["O", 0.847, 0.0065, 0.9307], ["O", 0.8251, 0.6578, 0.7079], ["O", 0.5052, 0.4191, 0.9089], ["O", 0.1258, 0.394, 0.8348], ["O", 0.8657, 0.8426, 0.7657], ["O", 0.7191, 0.5047, 0.5855], ["Hf", 0.947, 0.9856, 0.7347], ["Hf", 0.4748, 0.926, 0.6942], ["Hf", 0.8519, 0.6479, 0.7706], ["Hf", 0.2188, 0.8161, 0.7292], ["O", 0.0478, 0.9212, 0.5274], ["Hf", 0.8942, 0.2099, 0.5395], ["O", 0.7456, 0.1612, 0.5171], ["O", 0.5246, 0.0693, 0.5003], ["Hf", 0.254, 0.3293, 0.804], ["Hf", 0.8705, 0.8296, 0.9145], ["O", 0.0415, 0.2507, 0.9546], ["O", 0.3903, 0.7355, 0.7179], ["O", 0.0168, 0.1322, 0.7129], ["O", 0.9544, 0.5456, 0.5305], ["O", 0.3158, 0.9525, 0.7142], ["O", 0.8688, 0.327, 0.5834], ["O", 0.7542, 0.5333, 0.9248], ["O", 0.3683, 0.3524, 0.4914], ["Hf", 0.392, 0.6078, 0.7662], ["O", 0.207, 0.6903, 0.52], ["O", 0.4755, 0.5165, 0.8124], ["O", 0.9311, 0.0595, 0.5742], ["Hf", 0.9588, 0.2892, 0.7159], ["O", 0.8938, 0.9181, 0.8568], ["O", 0.7673, 0.4953, 0.7731], ["O", 0.0213, 0.6285, 0.7542], ["Hf", 0.3707, 0.0274, 0.5404], ["O", 0.4655, 0.8149, 0.6418], ["O", 0.1948, 0.71, 0.6804], ["O", 0.2384, 0.2748, 0.7376], ["O", 0.0162, 0.026, 0.7881], ["O", 0.2868, 0.5229, 0.9266], ["Hf", 0.6101, 0.4356, 0.7876], ["O", 0.5543, 0.8873, 0.8972], ["O", 0.7795, 0.0284, 0.7283], ["O", 0.1013, 0.7333, 0.8376], ["Hf", 0.85, 0.3435, 0.8078], ["Hf", 0.5842, 0.8152, 0.5934], ["O", 0.5273, 0.6858, 0.5637], ["O", 0.6229, 0.9311, 0.8163], ["Ca", 0.6845, 0.3337, 0.913], ["O", 0.7154, 0.7305, 0.6252], ["Hf", 0.1027, 0.0752, 0.5544], ["Hf", 0.8478, 0.0829, 0.8682], ["O", 0.2669, 0.6684, 0.6027], ["O", 0.4828, 0.7195, 0.9468], ["Hf", 0.0108, 0.3823, 0.6181], ["Hf", 0.0653, 0.3087, 0.8954], ["Hf", 0.6215, 0.0847, 0.5538], ["O", 0.9523, 0.541, 0.6217], ["O", 0.6585, 0.2025, 0.5982], ["O", 0.8769, 0.3307, 0.6614], ["O", 0.9074, 0.3319, 0.4946], ["O", 0.171, 0.44, 0.6022], ["Hf", 0.7313, 0.3543, 0.6255], ["Hf", 0.3555, 0.6707, 0.6567], ["Hf", 0.2636, 0.3474, 0.6805], ["Hf", 0.6943, 0.8945, 0.7567], ["O", 0.1271, 0.9682, 0.8737], ["O", 0.2248, 0.2273, 0.9019], ["Ca", 0.145, 0.8042, 0.5738], ["Hf", 0.6755, 0.6577, 0.6778], ["O", 0.5343, 0.5367, 0.7349], ["Hf", 0.5464, 0.5199, 0.5714], ["Hf", 0.2566, 0.3117, 0.5634], ["O", 0.6901, 0.4807, 0.6722], ["Hf", 0.5215, 0.4413, 0.6805], ["O", 0.9923, 0.1558, 0.8835], ["O", 0.2345, 0.9769, 0.5745], ["O", 0.5427, 0.3843, 0.617], ["O", 0.5667, 0.4831, 0.5131], ["O", 0.2726, 0.7656, 0.9005], ["Hf", 0.4906, 0.2104, 0.6314], ["O", 0.3958, 0.8576, 0.9912], ["Hf", 0.859, 0.6173, 0.5725], ["O", 0.8582, 0.918, 0.4896], ["Hf", 0.6057, 0.7629, 0.8402], ["O", 0.6812, 0.1162, 0.8813], ["Hf", 0.1553, 0.6327, 0.9115], ["O", 0.2436, 0.1575, 0.8163], ["O", 0.2625, 0.4861, 0.7736], ["O", 0.5165, 0.596, 0.6478], ["O", 0.02, 0.1231, 0.5008], ["Hf", 0.6628, 0.1761, 0.7282], ["O", 0.8031, 0.2631, 0.7432], ["O", 0.4308, 0.1415, 0.8791], ["O", 0.6393, 0.257, 0.6744], ["O", 0.3053, 0.2634, 0.6229], ["O", 0.2043, 0.8987, 0.7925], ["O", 0.6213, 0.811, 0.7084], ["O", 0.1416, 0.6644, 0.9725], ["O", 0.4378, 0.7387, 0.8099], ["O", 0.3689, 0.4644, 0.564], ["Hf", 0.2314, 0.5564, 0.5571], ["Ca", 0.0454, 0.0478, 0.9434], ["Hf", 0.8737, 0.8912, 0.5535], ["O", 0.9858, 0.8571, 0.9625], ["O", 0.2584, 0.5999, 0.8497], ["O", 0.359, 0.334, 0.9777], ["O", 0.9038, 0.3673, 0.8708], ["O", 0.4537, 0.16, 0.5707], ["O", 0.4976, 0.9457, 0.5686], ["Ca", 0.0129, 0.6412, 0.681], ["O", 0.833, 0.1802, 0.8184], ["O", 0.4292, 0.2951, 0.686], ["Hf", 0.3987, 0.2866, 0.9159], ["O", 0.3685, 0.9344, 0.8584], ["O", 0.6236, 0.6293, 0.9931], ["Hf", 0.393, 0.8605, 0.9268], ["O", 0.7462, 0.8034, 0.9557], ["O", 0.1495, 0.4202, 0.5228], ["Hf", 0.4091, 0.5246, 0.8749], ["O", 0.9325, 0.5725, 0.8269], ["O", 0.5746, 0.287, 0.7624], ["O", 0.5682, 0.0175, 0.7385], ["O", 0.0857, 0.2407, 0.5788], ["Ca", 0.1973, 0.0866, 0.7519], ["O", 0.2857, 0.0023, 0.9381], ["O", 0.7126, 0.943, 0.5728], ["O", 0.053, 0.485, 0.9106], ["O", 0.6902, 0.7241, 0.7882], ["O", 0.6922, 0.3783, 0.8374], ["Hf", 0.0473, 0.8981, 0.8268], ["O", 0.8333, 0.3576, 0.9761]]}, "definitions": "The barrier for holes is the channel's valence edge less the insulator's, and that for electrons is the insulator's conduction edge less the channel's. By our own rule, the glass's valence edge passes over one filled level for every 20 anions, which in oxides usually puts it 0.2 to 0.7 eV under the highest, and with nitrogen can put it further. Its conduction edge passes over up to as many empty levels that are spread over fewer than ten atoms.", "run_times": ["r²SCAN and HSE06 on the channel's crystal in our DFT code (8 atoms): 322 s on 16 vCPUs (Intel Xeon).", "melt, quench and vibrations of the glass with PET-MAD, 6 runs (99 atoms): 1,165 to 2,119 s each on 4 vCPUs (AMD EPYC, Intel Xeon).", "r²SCAN relaxation of the glass in our DFT code, 6 runs (99 atoms): 106 to 568 s each on 16 vCPUs (AMD EPYC, Intel Xeon).", "levels of the glass in our DFT code, once with HSE06 and twice with dielectric-dependent PBE0, 6 runs (99 atoms): 459 to 1,024 s each on 16 vCPUs (AMD EPYC, Intel Xeon).", "melt and quench of the insulator on the channel with PET-MAD, 10 runs (239 atoms): 712 to 2,001 s each on 16 vCPUs (AMD EPYC, Intel Xeon).", "r²SCAN relaxation of the stack in our DFT code, 10 runs (239 atoms): 328 to 1,523 s each on 16 vCPUs (AMD EPYC, Intel Xeon)."]}